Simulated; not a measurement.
{"capacitor": "A film of wurtzite Al₀.₇₅Y₀.₂₅N (0001), 8 cation planes thick, at the polar bulk's lattice, between N-ended TaN(111) electrodes", "model": "It's a periodic stack at 0 K, which starts as one domain with abrupt, coherent interfaces, though the search may move their outermost anions. One slab of the electrode joins the film's top to the next image's bottom, which shorts the capacitor. The cell's area is 37.3 Å², each plane has 4 of the film's cations, and the electrodes are strained onto it. The alloy is one ordered arrangement, with the same composition in every layer, and its rarer cations in zigzag chains of neighbours across the film, so its gap can differ from a random alloy's. Unless a change is named, the film starts stoichiometric, in whole bilayers. Polarisation is counted from the flat, layered form's, so it points to the metal-polar face.", "method": "Plane-wave PAW DFT in VASP 6.6.1 at 520 eV, with 4 irreducible k-points, Gaussian smearing of 0.15 eV and no spin. For each face the learned potential PET-MAD proposed structures, from a basin-hopping search of the registry and the outermost atoms' places, at one orientation of the electrode. Where it found several low ones, they were ranked by three DFT steps each, in a film of 6 cation planes whose middle was held as in the bulk. The whole stack's atoms and its third cell vector were then relaxed in r²SCAN+rVV10, with PET-MAD proposing the steps. Every other method is a single point on that structure. A barrier is the distance from the Fermi level to the film's band edge, extrapolated to its outermost cations along the straight line of the electrostatic potential at its middle's atoms, whose slope is the field. In a polar (001) fluorite that line is fitted with a tail from each face, which falls to 31% a plane, so its field is the one that the middle would have without the faces' distortions. r²SCAN+rVV10's edges are those of a crystal that repeats the film's middle, on a Γ-centred mesh and without spin–orbit coupling. Each other method's edges are those, moved by its difference from r²SCAN+rVV10 in the bulk. r²SCAN+rVV10, PBEsol, LDA and RPBE, whose gaps are too small, are each self-consistent in the whole stack, as is TASK, whose gap is wider. The values with HSE06's edges keep r²SCAN+rVV10's potential and Fermi level in the stack. The polarisation is the Berry phase of the crystal that repeats the middle, and the displacement field adds the electrons' response to the film's field, by PBEsol's optical permittivity. A layer's offset is null where it lacks a fifth or more of the bulk's anions. A contact is a pair within 1.2 times the sum of its covalent radii, and isn't a bond where anions lie between two metals.", "known_errors": "These ideal interfaces miss our marks against measured ones, which are rough, oxidised and full of defects. Our 52 barriers with HSE06's edges are a mean of 0.6 eV (28%) off, counting three that we couldn't calculate as wholly wrong, and their changes between electrodes 0.47 eV (94%), with 71% of signs right. In GaN the Fermi level always came out too near the valence band, by up to 1.2 eV. In our own tests, HSE06 in the whole stack differed from its edges alone by a mean of 0.15 eV, and by up to 0.7 (25%). An electrode twice as thick moved two stacks' barriers by up to 0.07 eV (3%), and Quantum ESPRESSO matched VASP's PBEsol barriers to a mean of 0.01 eV (under 1%). The barriers' changes on switching also miss our mark. Eight are a mean of 0.7 eV (130%) from measured ones, which is worse than guessing no change. SrRuO₃'s screening length on BaTiO₃ is 2.1 and 3.4 times two measured ones. An electrode twice as thick moved two stacks' changes by 0.05 eV (14 and 10%). Faces of nearly the same energy can have very different barriers, and the search can miss a lower one. Between HfO₂, Hf₀.₅Zr₀.₅O₂ and ZrO₂ on one electrode, beyond the usual shift between those films, 30% of the barriers differed by over 0.25 eV (14% of their mean), and the worst by 2.5 eV, which can reverse the change on switching. So such a difference may come from the face that was found, and not from the film or electrode.", "doubts": ["The electrode is strained by up to 7.8%."], "the_film's_bulk": {"lattice": "stress-free", "atoms_in_its_cell": 16, "that_cell's_r²SCAN+rVV10_edges_A": [6.498, 6.688, 5.12], "angles_deg": [90.0, 90.0, 121.0], "gaps_eV": {"r²SCAN+rVV10": 3.31, "PBEsol": 2.75, "LDA": 2.81, "RPBE": 2.88, "TASK": 4.33, "HSE06": 4.06}, "the_polar_phase's_r²SCAN+rVV10_polarisation_across_the_film_uC_per_cm2": 114.9, "its_PBEsol_optical_permittivity": 5.39}, "the_electrodes": {"crystal": "rock-salt TaN", "face": "N-ended TaN(111)", "r²SCAN+rVV10_bulk_a_b_c_A": [4.387, 4.387, 4.387], "principal_strains_to_fit_the_film_percent": [7.8, 3.7], "atomic_planes": 7, "atoms_in_its_first_plane": {"N": 4}}, "on_switching": {"about": "The downward state is the upward one inverted. Each polarity has its own lowest interfaces, so these include any change in their bonding or registry, which a real electrode may not follow. The effective screening length is ε₀ times the barrier's change over the displacement field's, and is negative where that bonding outweighs the imperfect screening.", "either_electrode": {"electron_barrier_with_the_polarisation_pointing_away_less_towards_it_eV": {"the_methods_agree_in_sign": "yes", "PBEsol_on_a_finer_k-mesh": -0.25}}}, "polarised_upwards": {"outcome": "It stays polar, with 102% of the bulk's polarisation across its middle.", "between_the_outermost_cation_planes_A": 18.06, "barriers_at_the_bottom_and_top_eV": {"HSE06's edges on r²SCAN+rVV10's line-up": {"for_electrons": [1.11, 1.42], "for_holes": [2.88, 2.57]}, "r²SCAN+rVV10": {"for_electrons": [1.02, 1.33], "for_holes": [2.23, 1.92]}, "PBEsol": {"for_electrons": [0.8, 1.06], "for_holes": [1.89, 1.63]}, "LDA": {"for_electrons": [0.89, 1.16], "for_holes": [1.85, 1.58]}, "RPBE": {"for_electrons": [0.84, 1.11], "for_holes": [1.97, 1.71]}, "TASK": {"for_electrons": [1.64, 2.02], "for_holes": [2.63, 2.24]}, "PBEsol_on_a_finer_k-mesh": {"for_electrons": [0.84, 1.09], "for_holes": [1.85, 1.6]}}, "r²SCAN+rVV10_in_the_middle": {"upward_polarisation_of_its_structure_at_no_field_uC_per_cm2": 117.3, "upward_displacement_field_uC_per_cm2": 118.1, "strain_across_the_film_percent": 0.2}, "r²SCAN+rVV10_cation_planes_from_the_bottom": {"height_A": [0.0, 2.66, 5.25, 7.82, 10.38, 12.95, 15.5, 18.06], "cations'_offset_above_their_layer's_anions_A": [0.48, 0.61, 0.59, 0.58, 0.58, 0.58, 0.57, 0.59], "that_offset_in_the_bulk_A": [0.57, 0.57, 0.57, 0.57, 0.57, 0.57, 0.57, 0.57], "states_at_the_Fermi_level_per_eV_and_cation": [0.0026, 0.00011, 1.9e-05, 3.5e-06, 4.8e-06, 8.6e-05, 0.00025, 0.0031], "cations'_mean_Bader_charge_e": [2.31, 2.27, 2.27, 2.28, 2.28, 2.28, 2.28, 2.28]}, "r²SCAN+rVV10_interfaces": {"bottom": {"outermost_cations_to_the_electrode's_first_plane_A": 2.93, "that_plane's_buckling_A": 0.16, "outermost_non-metals'_heights_beyond_those_cations_A": {"N": [0.42, 0.47, 0.49, 0.55]}, "contacts_from_the_film_to_the_electrode": [{"pair": "N–Ta", "per_nm2": 10.7, "shortest_and_mean_A": [2.04, 2.12]}, {"pair": "Y–N", "per_nm2": 2.7, "shortest_and_mean_A": [2.36, 2.36]}, {"pair": "Al–Ta", "per_nm2": 16.1, "shortest_and_mean_A": [2.8, 3.09]}, {"pair": "Y–Ta", "per_nm2": 21.5, "shortest_and_mean_A": [3.73, 4.04]}], "Bader_charge_of_the_electrode's_nearer_half_e_per_nm2": 2.07, "outermost_non-metals'_mean_Bader_charges_e": {"N": -2.09}, "search": "PET-MAD relaxed 192 structures, and DFT tried 4. In J/m² over the chosen one they had 0.00, 0.04, 0.31, 0.07 in r²SCAN+rVV10, roughly, and 0.00, 0.04, 0.08, 0.15 on PET-MAD."}, "top": {"outermost_cations_to_the_electrode's_first_plane_A": 1.99, "that_plane's_buckling_A": 0.3, "outermost_non-metals'_heights_beyond_those_cations_A": {"N": [-0.66, -0.66, -0.61, -0.41]}, "contacts_from_the_film_to_the_electrode": [{"pair": "Al–N", "per_nm2": 8.1, "shortest_and_mean_A": [1.9, 1.92]}, {"pair": "Y–N", "per_nm2": 2.7, "shortest_and_mean_A": [2.24, 2.24]}, {"pair": "Al–Ta", "per_nm2": 8.1, "shortest_and_mean_A": [3.39, 3.43]}, {"pair": "Y–Ta", "per_nm2": 8.1, "shortest_and_mean_A": [3.54, 3.64]}], "Bader_charge_of_the_electrode's_nearer_half_e_per_nm2": -4.54, "outermost_non-metals'_mean_Bader_charges_e": {"N": -2.27}, "search": "PET-MAD relaxed 192 structures, and DFT tried 2. In J/m² over the chosen one they had 0.00, 0.36 in r²SCAN+rVV10, roughly, and 0.00, 0.09 on PET-MAD."}}, "r²SCAN+rVV10_structure": {"formula": "Y8N48Al24Ta12", "cell_A": [[6.498, 0.0, 0.0], [-3.441, 5.734, 0.0], [-0.029, -1.884, 29.898]], "only_these_atoms_are_printed": "those from 0.7 Å inside the outermost cations' planes to 3.7 Å outside", "atoms_x_y_z_A": "N 1.36 2.90 -3.01; N 6.38 0.04 -2.98; N -0.09 5.54 -2.88; N -1.58 2.82 -2.86; Ta -1.79 4.71 -2.50; Ta 4.71 1.01 -1.93; Y 1.48 2.86 -0.66; N 1.40 5.06 -0.55; N 3.39 1.69 -0.49; N -1.87 4.72 -0.47; N -0.38 1.71 -0.42; Al -0.20 5.65 0.18; Al 4.74 2.80 0.24; Al 2.93 5.71 0.24; N 0.02 5.61 17.40; N 1.50 3.12 17.40; N 4.74 2.87 17.45; N 2.92 5.68 17.65; Y 1.69 1.02 18.03; Al -0.12 3.85 18.03; Al 3.09 3.87 18.06; Al 4.85 0.94 18.11; N 3.06 3.82 19.96; N -0.14 3.80 19.97; N 4.79 1.02 20.01; N 1.50 0.99 20.26; Ta -0.10 1.99 20.94; Ta 1.60 4.75 21.05; Ta -1.90 4.72 21.15; Ta 3.19 1.97 21.20"}}, "notes_on_the_results": {"doubts": ["In this stack, the bottom electrode's plane 2, counted from the film, rearranged, with atoms 1.2 Å (rms) from its crystal's sites."]}, "run_times": ["r²SCAN+rVV10 relaxation of the film's bulk crystal in VASP (16 atoms): 2,706 s on 32 vCPUs (AMD EPYC).", "r²SCAN+rVV10, PBEsol, LDA, RPBE, TASK band edges of the film's bulk crystal in VASP (16 atoms): 97 s on 32 vCPUs (AMD EPYC).", "HSE06 band edges of the film's bulk crystal in VASP (16 atoms): 1,604 s on 32 vCPUs (AMD EPYC).", "r²SCAN+rVV10 Berry phases and PBEsol optical permittivity of the film's bulk crystal in VASP (16 atoms): 732 s on 32 vCPUs (AMD EPYC).", "r²SCAN+rVV10 relaxation of an electrode's bulk crystal in VASP (8 atoms): 528 s on 16 vCPUs (AMD EPYC).", "search for an interface's structure with the learned potential PET-MAD, 2 runs (60 atoms): 284 to 328 s each on 32 vCPUs (AMD EPYC, Intel Xeon).", "first relaxation of a capacitor with the learned potential PET-MAD, 6 runs (76 to 92 atoms): 15 to 20 s each on 8 vCPUs (AMD EPYC, Intel Xeon).", "r²SCAN+rVV10 relaxation of a capacitor in VASP, with steps from PET-MAD, 6 runs (76 to 92 atoms): 905 to 1,713 s each on 32 vCPUs (AMD EPYC, Intel Xeon).", "r²SCAN+rVV10 single point of a capacitor in VASP, with Bader charges by critic2 (92 atoms): 559 s on 32 vCPUs (AMD EPYC).", "PBEsol, LDA, RPBE single points of a capacitor in VASP (92 atoms): 408 s on 32 vCPUs (Intel Xeon).", "PBEsol single point of a capacitor in VASP (92 atoms): 388 s on 32 vCPUs (AMD EPYC).", "r²SCAN+rVV10 single point of a capacitor with spin in VASP (92 atoms): 844 s on 32 vCPUs (Intel Xeon).", "TASK single point of a capacitor in VASP (92 atoms): 331 s on 32 vCPUs (AMD EPYC).", "r²SCAN+rVV10 band edges and Berry phase of a crystal that repeats the film's middle in VASP (16 atoms): 132 s on 32 vCPUs (Intel Xeon)."]}